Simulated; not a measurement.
{"formula": "Sb4Te3Se3", "space_group": "Cm", "property": "orbital make-up of the electronic states", "method": {"name": "r²SCAN+rVV10, with Löwdin's projections of the states", "program": "our DFT code", "known_error": "In our tests on 61 crystals, our DFT code and VASP agreed within 0.05 eV on a centre and 1 point on a share nine times in ten, but another choice of orbitals often changes a share by 10 to 60% of itself, and typically moves a centre by 0.1 eV, or by 0.3 for an early metal's d and 0.7 for a metal's p."}, "notes": ["Our DFT code projects the states on free atoms' orbitals, made orthogonal by Löwdin's method, and our own script averages over energy, so counts and shares are approximate.", "A shell's centre is the mean energy of the middle 80% of its filled states, over all its element's atoms, and its marks are the means around their 10% and 90% points. Its count includes its share of the bonds, so a formally empty shell has one too.", "Energies are from the valence-band top, and states are counted down to −17 eV. A shell may have gaps between its marks, so its centre is a mean and needn't be a level. Weight in a distant band can pull a mark far out, and the centre too.", "The shares of the highest filled and the lowest empty state are means over any states that are degenerate with them. Those within 0.3 eV can differ, since a flatter band nearby can outweigh that state.", "The rest of the states lies in shells that aren't named, such as most elements' outer s, or in no orbital, as between the atoms.", "These states are calculated without spin–orbit coupling, which would split Sb 5p, Se 4p and Te 5p, and could mix or swap the make-up of the band edges.", "The remaining notes are on the crystal's structure and ground state.", "Without spin–orbit coupling, a narrow gap in r²SCAN+rVV10 of a compound of Sb, Te, Hg or Tl can be too wide as well as too narrow.", "With spin–orbit coupling a gap in r²SCAN+rVV10 is usually too narrow, so it needn't be nearer the real one than the gap without."], "structure": {"cell": {"a": 20.249, "b": 4.159, "c": 7.199, "beta": 96.93}, "sites": [["Sb", "2a", 0, 0, 0], ["Sb", "2a", 0.18, 0, 0.3882], ["Sb", "2a", 0.497, 0, 0.4999], ["Sb", "2a", 0.6774, 0, 0.8989], ["Te", "2a", 0.4118, 0, 0.8073], ["Te", "2a", 0.7654, 0, 0.5894], ["Te", "2a", 0.9111, 0, 0.3011], ["Se", "2a", 0.0896, 0, 0.6988], ["Se", "2a", 0.2529, 0, 0.0877], ["Se", "2a", 0.5884, 0, 0.197]], "relaxed_in": "r²SCAN+rVV10", "starting_structure": "a calculated one from the Materials Project"}, "values": {"filled_shells": {"Sb 5s": {"electrons_per_atom": 1.9, "centre_eV": -8.96, "lower_mark_eV": -12.8, "upper_mark_eV": -1.8}, "Sb 5p": {"electrons_per_atom": 2.6, "centre_eV": null, "lower_mark_eV": null, "upper_mark_eV": -2.1}, "Te 5s": {"electrons_per_atom": 1.9, "centre_eV": -11.37, "lower_mark_eV": -12.6, "upper_mark_eV": -7.2}, "Te 5p": {"electrons_per_atom": 4.2, "centre_eV": -2.89, "lower_mark_eV": -6.1, "upper_mark_eV": -1.0}, "Se 4p": {"electrons_per_atom": 4.5, "centre_eV": -3.21, "lower_mark_eV": -6.6, "upper_mark_eV": -1.1}}, "shares_within_0.3_eV_of_the_valence_band_top_percent": {"Te 5p": 39, "Se 4p": 25, "Sb 5s": 16, "Sb 5p": 14, "Te 5s": 1, "the rest": 4}, "shares_within_0.3_eV_of_the_conduction_band_bottom_percent": {"Sb 5p": 54, "Te 5p": 19, "Se 4p": 8, "Sb 5s": 4, "Te 5s": 4, "the rest": 11}, "shares_of_the_highest_filled_state_percent": {"Te 5p": 31, "Sb 5p": 26, "Se 4p": 19, "Sb 5s": 13, "Te 5s": 3, "the rest": 9}, "shares_of_the_lowest_empty_state_percent": {"Sb 5p": 38, "Te 5p": 29, "Sb 5s": 12, "Se 4p": 8, "Te 5s": 4, "the rest": 10}}, "ground_state": {"method": "r²SCAN+rVV10", "program": "our DFT code", "energy_above_hull_meV_per_atom": 3, "magnetic_order": "none"}, "notes_on_the_results": {"notes": ["Part of Sb 5p lies far down, among the s bands, which pull its lower mark down to −10.4 eV, and can pull its centre too, which comes out at −4.33 eV, so neither is given as a value."]}, "run_times": {"this_property": ["Our DFT code, r²SCAN+rVV10 single point with density of states (10 atoms, 196 k-points, 1,568-point k-mesh for the density of states): 72 s on 16 vCPUs (AMD EPYC)."]}}